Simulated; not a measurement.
{"formula": "Na3Y3(BO3)4", "space_group": "P6_3mc", "property": "relaxed structure and formation energy", "method": {"name": "r²SCAN", "program": "dft", "known_error": "On oxides and halides in our tests, it missed measured formation enthalpies by 0.07 eV per atom and volumes by 1% on average. Its competing phases and elements may have used any of our builds. Put on one zero, their energies agreed within 0.13 meV per atom in nine of ten, but about one magnetic run in fifty ended in another state."}, "notes": ["A learned potential took the relaxation's first steps, and DFT finished it. No distortion of lower symmetry was looked for, except any that an order of spins or orbitals brings, so the crystal may be unstable against one.", "The hull is built from a list of measured and predicted phases of these elements, in the same method. Most of those were relaxed by a learned potential and then loosely by DFT, which in a few left the potential's cell as it was.", "In our tests the cohesive energies of 22 transition metals missed by 0.4 eV per atom on average, and a compound carries its elements' errors in proportion.", "A label such as B1 counts that element's sites, in the structure's order.", "The formation energy is relative to bcc Na, hcp Y (ferromagnetic in r²SCAN, unlike the real metal; the moments lower that metal by about 40 meV per Y atom), α-rhombohedral B and O₂ molecules.", "Our list of phases has no other structure of this formula, so none was compared.", "The gap in r²SCAN is typically 20 to 30% too narrow, by our tests."], "values": {"formation_energy_eV_per_atom": -2.993, "energy_above_hull_meV_per_atom": 12, "cohesive_energy_eV_per_atom": 6.38, "band_gap_eV": 3.72, "gap_is_direct": true, "least_direct_gap_eV": 3.72, "density_g_per_cm3": 3.16, "volume_Å3_per_atom": 13.64, "magnetic_order": "none", "dimensions_of_bonding": 3, "is_polar": true, "nearest_neighbours_Å": {"B–O": 1.37, "Y–O": 2.27, "Na–O": 2.39}, "neighbours": {"Na": "7 O (5 at 2.39 to 2.45 and 2 at 2.84 Å)", "Y": "8 O at 2.27 to 2.60 Å", "B1 and B2": "3 O at 1.37 to 1.38 Å", "O1": "1 B at 1.38 Å, 2 Y at 2.27 Å and 1 Na at 2.44 Å", "O2": "1 B at 1.38 Å, 2 Y at 2.29 and 2.46 Å and 2 Na at 2.39 Å", "O3": "1 B at 1.37 Å, 2 Y at 2.28 and 2.60 Å and 2 Na at 2.45 and 2.84 Å"}, "shortest_distances_of_other_pairs_Å": {"Na–B": 2.75, "Y–B": 2.84, "Na–Y": 3.34, "Y–Y": 3.44}, "lowest_mixture_of_other_formulas": [{"formula": "Na3Y(BO3)2", "space_group": "P2_1/c", "share_of_atoms": 0.545, "formation_energy_eV_per_atom": -2.695, "structure_is_from": "the Materials Project"}, {"formula": "YBO3", "space_group": "Cmcm", "share_of_atoms": 0.455, "formation_energy_eV_per_atom": -3.377, "structure_is_from": "the Materials Project"}], "energy_above_that_mixture_meV_per_atom": 12}, "measured": ["Measured at an unlisted temperature: a = 10.114 Å and c = 6.748 Å (Shan et al., Dalton Transactions, 2016; COD 7038905). The relaxed volume is 0.4% larger. In the measured cell, the relaxed fractional coordinates put every atom within 0.15 Å of its measured place. One Na atom's nearest B in the measured crystal lies at 2.88 Å, and in the relaxed one those two lie 2.75 Å apart. Either the calculation or the measurement may be at fault, since published coordinates are often much less sure than the cell.", "Measured: volume 13.59 Å³/atom (293 K, diffraction)."], "structure": {"cell": {"a": 10.187, "c": 6.68}, "sites": [["Na", "6c", 0.1774, 0.8226, 0], ["Y", "6c", 0.4768, 0.5232, 0.3114], ["B", "2b", "1/3", "2/3", 0.9837], ["B", "6c", 0.2018, 0.7982, 0.5319], ["O", "6c", 0.2295, 0.7705, 0.3381], ["O", "6c", 0.4117, 0.5883, 0.986], ["O", "12d", 0.0696, 0.3796, 0.6184]], "relaxed_in": "r²SCAN", "before_relaxation": {"source": "a measured one from the Crystallography Open Database", "space_group": "P6_3mc", "cell": {"a": 10.114, "c": 6.748}, "sites": [["Na", "6c", 0.1689, 0.8311, 0], ["Y", "6c", 0.477, 0.523, 0.309], ["B", "2b", "1/3", "2/3", 0.9829], ["B", "6c", 0.2002, 0.7998, 0.5419], ["O", "6c", 0.2281, 0.7719, 0.3399], ["O", "6c", 0.4124, 0.5876, 0.9906], ["O", "12d", 0.0677, 0.3807, 0.6181]]}}, "notes_on_the_results": {"notes": ["Through its 7 O, Na shares faces with 4 Y, edges with 2 B, and corners with 6 Na, 2 Y and 3 B. Through its 8 O, Y shares faces with 4 Na and 2 Y, edges with 2 B, and corners with 2 Na, 2 Y and 4 B. Through its 3 O, B1 shares edges with 3 Na, and corners with 6 Y. Through its 3 O, B2 shares edges with 1 Na and 2 Y, and corners with 3 Na and 2 Y.", "The relaxed crystal is itself among the listed phases, and the Materials Project or the COD lists a sample in its space group.", "No moments survive from a start with parallel spins.", "The band gap is direct, at Γ."]}, "run_times": {"relaxation_and_ground_state": ["The learned potential PET-MAD, first guess at the structure, which DFT may not use (44 atoms): 13 s on 4 vCPUs (Intel Xeon).", "r²SCAN single point, 2 runs (44 atoms): 15 s (96 k-points) and 21 s (36 k-points, spin-polarised) on 16 vCPUs (AMD EPYC).", "r²SCAN relaxation (44 atoms, 36 k-points, 5 steps): 24 s on 16 vCPUs (AMD EPYC).", "r²SCAN single point with band energies, 2 runs (44 atoms, 36 k-points): 15 s (bands at 3 k-points) and 23 s (bands at 24 k-points) on 16 vCPUs (AMD EPYC).", "Together these used 27 vCPU-minutes."]}}